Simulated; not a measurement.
{"formula": "Ti3MnC2As2", "space_group": "P3m1", "property": "Bader charges", "method": {"name": "r²SCAN, with Bader's analysis of the density", "program": "our DFT code", "known_error": "In our tests on over 100 crystals, our DFT code's and VASP's mean charges of an element differed by 0.01 e in the median, and by about 0.3 e at most, in perchlorates, where our DFT code's match a calculation with all the electrons."}, "notes": ["Sites are numbered by element in the order of the structure's list, and are given only where an element's atoms differ by 0.05 e or more.", "A Bader charge is not an oxidation state: in a salt it's usually smaller, and in an alloy it also counts how the atoms share the space.", "Our own script averages the atoms' charges, and gives any maximum of the density on a bond between two like atoms of a non-metal or metalloid to those atoms.", "Electrons between the atoms, as in an electride, count as an atom's unless the density has a maximum there.", "The remaining notes are on the crystal's structure and ground state.", "r²SCAN can give a metal moments that are too large, or that the real one lacks, and can choose the wrong order."], "caution": "The crystal's structure or ground state is in some doubt; see the notes after the results.", "structure": {"cell": {"a": 3.196, "c": 11.556}, "sites": [["Ti", "1a", 0, 0, 0], ["Ti", "1a", 0, 0, 0.3188], ["Ti", "1b", "1/3", "2/3", 0.5147], ["Mn", "1b", "1/3", "2/3", 0.8193], ["C", "1c", "2/3", "1/3", 0.4169], ["C", "1c", "2/3", "1/3", 0.9062], ["As", "1a", 0, 0, 0.6785], ["As", "1b", "1/3", "2/3", 0.1595]], "relaxed_in": "r²SCAN", "starting_structure": "a calculated one from the Open Quantum Materials Database"}, "values": {"mean_charges_e": {"Ti": 1.6, "Mn": 0.97, "C": -1.84, "As": -1.03}, "charges_of_unlike_sites_e": {"C1": -2.02, "C2": -1.67, "As1": -0.9, "As2": -1.17}, "mean_basin_volumes_Å3": {"Ti": 8.9, "Mn": 9.2, "C": 12.9, "As": 20.3}}, "ground_state": {"method": "r²SCAN", "program": "our DFT code", "energy_above_hull_meV_per_atom": 93, "magnetic_order": "ferromagnetic", "kind_of_order_is_decided_in_this_method": false}, "notes_on_the_results": {"notes": ["The remaining notes are on the crystal's structure and ground state.", "The magnetic order is undecided, since the lowest states are too close to rank with confidence."]}, "run_times": {"this_property": ["Our DFT code, r²SCAN single point with Bader charges (8 atoms, 1,152 k-points, spin-polarised): 58 s on 16 vCPUs (Intel Xeon)."]}}